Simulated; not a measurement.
{"formula": "C12H23N2P", "space_group": "Cmc2_1", "property": "orbital make-up of the electronic states", "method": {"name": "r²SCAN+rVV10, with Löwdin's projections of the states", "program": "our DFT code", "known_error": "In our tests on 61 crystals, our DFT code and VASP agreed within 0.05 eV on a centre and 1 point on a share nine times in ten, but another choice of orbitals often changes a share by 10 to 60% of itself, and typically moves a centre by 0.1 eV, or by 0.3 for an early metal's d and 0.7 for a metal's p."}, "notes": ["Our DFT code projects the states on free atoms' orbitals, made orthogonal by Löwdin's method, and our own script averages over energy, so counts and shares are approximate.", "A shell's centre is the mean energy of the middle 80% of its filled states, over all its element's atoms, and its marks are the means around their 10% and 90% points. Its count includes its share of the bonds, so a formally empty shell has one too.", "What a shell has below the lowest energy that is counted, as in the 2s bands of N, O and F, is left out, so its count can be short.", "Energies are from the valence-band top, and states are counted down to −12 eV. A shell may have gaps between its marks, so its centre is a mean and needn't be a level. Weight in a distant band can pull a mark far out, and the centre too.", "The shares of the highest filled and the lowest empty state are means over any states that are degenerate with them. Those within 0.3 eV can differ, since a flatter band nearby can outweigh that state.", "The rest of the states lies in shells that aren't named, such as most elements' outer s, or in no orbital, as between the atoms.", "The remaining notes are on the crystal's structure and ground state.", "In a crystal of molecules, the gap in r²SCAN+rVV10 was typically 35 to 45% narrower than by G₀W₀ in our tests."], "values": {"filled_shells": {"C 2p": {"electrons_per_atom": 3.0, "centre_eV": -4.63, "lower_mark_eV": -7.8, "upper_mark_eV": -2.3}, "H 1s": {"electrons_per_atom": 0.6, "centre_eV": -4.74, "lower_mark_eV": -8.0, "upper_mark_eV": -2.7}, "P 3p": {"electrons_per_atom": 2.7, "centre_eV": -2.26, "lower_mark_eV": -7.8, "upper_mark_eV": -0.2}, "N 2p": {"electrons_per_atom": 3.8, "centre_eV": -4.35, "lower_mark_eV": -9.3, "upper_mark_eV": -0.9}}, "shares_within_0.3_eV_of_the_valence_band_top_percent": {"C 2p": 33, "P 3p": 31, "N 2p": 23, "H 1s": 4, "the rest": 8}, "shares_within_0.3_eV_of_the_conduction_band_bottom_percent": {"C 2p": 61, "N 2p": 24, "H 1s": 7, "P 3p": 1, "the rest": 7}, "shares_of_the_highest_filled_state_percent": {"C 2p": 50, "N 2p": 45, "H 1s": 3, "P 3p": 1, "the rest": 2}, "shares_of_the_lowest_empty_state_percent": {"C 2p": 60, "N 2p": 23, "H 1s": 8, "P 3p": 2, "the rest": 7}}, "structure": {"cell": {"a": 10.674, "b": 12.198, "c": 10.099}, "sites": [["C", "4a", 0, 0.021, 0], ["C", "4a", 0, 0.057, 0.3997], ["C", "4a", 0, 0.168, 0.4222], ["C", "4a", 0, 0.2143, 0.5588], ["C", "8b", 0.1469, 0.4088, 0.2294], ["C", "8b", 0.1601, 0.3537, 0.0942], ["C", "8b", 0.1606, 0.4669, 0.713], ["C", "8b", 0.2511, 0.367, 0.3214], ["H", "4a", 0, 0.027, 0.2988], ["H", "4a", 0, 0.1487, 0.6317], ["H", "4a", 0, 0.1996, 0.2279], ["H", "8b", 0.0823, 0.2658, 0.5746], ["H", "8b", 0.0918, 0.3849, 0.0235], ["H", "8b", 0.098, 0.4362, 0.6361], ["H", "8b", 0.151, 0.2646, 0.0991], ["H", "8b", 0.1417, 0.4228, 0.8051], ["H", "8b", 0.158, 0.1143, 0.777], ["H", "8b", 0.2531, 0.3726, 0.054], ["H", "8b", 0.2458, 0.2783, 0.3357], ["H", "8b", 0.2478, 0.4066, 0.4184], ["H", "8b", 0.2568, 0.4477, 0.6829], ["P", "4a", 0, 0.3796, 0.3264], ["N", "4a", 0, 0.09, 0.0798], ["N", "4a", 0, 0.2378, 0.3181]], "relaxed_in": "r²SCAN+rVV10", "starting_structure": "a measured one from the Crystallography Open Database"}, "ground_state": {"method": "r²SCAN+rVV10", "program": "our DFT code", "energy_above_hull_meV_per_atom": 119, "magnetic_order": "none"}, "notes_on_the_results": {"notes": ["The remaining notes are on the crystal's structure and ground state.", "Its volume ends 7% smaller than in the measured structure from which it began. The calculation leaves out thermal and zero-point expansion."]}, "run_times": {"this_property": ["Our DFT code, r²SCAN+rVV10 single point with density of states (76 atoms, 3×3×3 k-mesh, 294-point k-mesh for the density of states): 94 s on 16 vCPUs (AMD EPYC)."]}}